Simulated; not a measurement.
{"formula": "Rb3K3PbBr8", "space_group": "R-3m", "property": "refractive index and optical absorption", "method": {"name": "r²SCAN+rVV10 by independent particles, moved to HSE06's gap, without excitons, local fields, phonons or spin–orbit coupling", "program": "dft", "known_error": "In our tests on 54 crystals with direct gaps over 1.2 eV, it missed the refractive index measured below the gap by 3% on average, while Abbe numbers were about a quarter too high, and absorption near the edge was often only half the measured."}, "notes": ["The onsets share the error of HSE06's gap. In our tests on ten halides of Tl or Pb, HSE06 without spin–orbit coupling missed the measured gap by 0.3 eV on average, either way.", "In our tests on five halides of Tl or Pb, HSE06's gap with the coupling was 0.4 to 1.0 eV narrower than the measured one.", "Coordinates of k are in the reciprocal axes of the conventional cell.", "The remaining notes are on the crystal's structure and ground state.", "Without spin–orbit coupling, the gap in r²SCAN+rVV10 of a halide of Tl or Pb is typically about 10% too narrow.", "With spin–orbit coupling a gap in r²SCAN+rVV10 is usually too narrow, so it needn't be nearer the real one than the gap without."], "caution": "Some of these results are doubtful; see the notes after them.", "structure": {"cell": {"a": 9.331, "c": 23.539}, "sites": [["Rb", "9d", 0.5, 0, 0.5], ["K", "9e", 0.5, 0, 0], ["Pb", "3a", 0, 0, 0], ["Br", "6c", 0, 0, 0.2544], ["Br", "18h", 0.1552, 0.8448, 0.0734]], "relaxed_in": "r²SCAN+rVV10", "starting_structure": "a calculated one from the Alexandria database"}, "values": {"refractive_index_at_long_wavelengths": 1.69, "electronic_permittivity": 2.86, "refractive_index_at_589_nm": 1.73, "birefringence_at_long_wavelengths": 0.001, "birefringence_at_589_nm": 0.001, "abbe_number": 25, "onset_of_direct_absorption_at_1_per_μm_eV": 4.89, "onset_above_band_gap_eV": 0.11, "onset_of_direct_absorption_at_10_per_μm_eV": 4.97, "direct_absorption_at_589_nm_per_μm": 0, "efficiency_of_an_ideal_solar_cell_0.5_μm_thick_by_direct_absorption_percent": 0.0}, "ground_state": {"method": "r²SCAN+rVV10", "program": "dft", "energy_above_hull_meV_per_atom": 18, "magnetic_order": "none"}, "notes_on_the_results": {"notes": ["Every transition is moved up by 0.50 eV, which makes the least direct gap 4.89 eV, as in HSE06. The band gap in HSE06 is 4.78 eV, and without phonons nothing is absorbed between the two.", "The transition across r²SCAN+rVV10's least direct gap, at the zone-boundary point k = (0, 0, 1.5), is allowed: its Kane energy 2|p|²/m is 1.59 eV, as a mean over polarisations (0.00 across c and 4.8 along c).", "The polarisations' onsets lie close together: their spread, from where one reaches 1 per μm to where all do, is 0.02 eV.", "Up to 12 eV, the mean ε₂, smoothed by 0.1 eV, has 5 peaks, of which the lowest in energy and the most prominent are 2.7 at 5.4 eV, 5.3 at 6.3 eV, 3.5 at 9.1 eV and 3.2 at 10.1 eV.", "Spin–orbit coupling, which is left out, narrows the least direct gap by 0.64 eV, and may move the onsets by as much."]}, "run_times": {"this_property": ["HSE06 single point (15 atoms, 2×2×2 k-mesh): 5 s on 16 vCPUs (AMD EPYC).", "r²SCAN+rVV10 single point with independent-particle optics (15 atoms, 3×3×3 k-mesh, 161 bands, k·p interpolation between the k-points): 81 s on 4 vCPUs (Intel Xeon).", "r²SCAN+rVV10 single point with independent-particle optics (15 atoms, 3×3×3 k-mesh, 1 k-point for the optics, 46 empty bands): 50 s on 4 vCPUs (Intel Xeon).", "Together these used 10 vCPU-minutes."]}}